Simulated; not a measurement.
{"material": "amorphous SiO₂/largely crystalline HfO₂ with an oxide layer of Zr, at 3.6×10¹⁴ cations/cm²", "family": "thinner and thicker dipole layers between amorphous silica and largely crystalline hafnia", "design": {"dopant": "Zr", "codopant": null, "share": 50, "cations": 4}, "added_cations_1e14_per_cm2": {"Zr": 3.63}, "method": "Learned potentials made this structure. NEP89 quenched the two films, and PET-MAD relaxed them, and then, with every mass set to 25 u, melted the middle of the stack at 5000 K, held it at 3200 K for 4.5 ps, cooled it to 1400 K in 9 ps and then to 100 K, and relaxed it. r²SCAN at 500 eV (PAW, Γ point, dipole correction) then relaxed it for up to 12 steps, towards 0.12 eV/Å. Atoms tagged 0 stayed where the potentials put them, and those tagged 2 moved as one body. The undoped stacks' and crystalline oxides' values were calculated beforehand in the DFT code, with the same PAW files. A threshold shift is the vacuum step of a blank, which is the same stack with a layer of HfO₂, less this stack's. The blank's layer has as many cations as this one. What HSE06 adds to the blank is taken from a blank with eight. No cell was tested for whether bonds still join the silica to the hafnia.", "check_against_measurements": "At this dose the method failed its check. With La, Al and Y, mean shifts from the blank were 0.165 V off, where predicting no shift gives 0.166, though the three came out in the measured order. From the stack with no layer, which wasn't the check's zero, they were 0.05 V off. The measured values were interpolated or scaled from other doses, and the other elements and quantities are unchecked at this one. No measured shift was compared for Zr.", "limits": "There is no silicon channel, gate metal or fixed charge, and the layer was put at the interface by hand. The potentials have no explicit long-range electrostatics. PET-MAD's energies favour large dipoles more than r²SCAN's do, so it probably exaggerates differences between layers. The slab's free faces can set its gap. The melt's height is fixed by an assumed volume for each oxide, which the added thickness mostly repeats.", "note": "This is one small glass. Its step scatters from glass to glass by 0.6 to 1.2 V, depending on the layer, so only the mean of many is a prediction. A state's shares are as the DFT code divides it among the atoms, and another division would give other shares.", "zero_of_the_shifts": "The blank only adds HfO₂ to HfO₂, which should shift nothing, yet its vacuum step lies 0.21 ± 0.05 V from that of the stack with no layer, for an unknown cause. So the zero of these shifts is unsure by about that much, and those from the blank were mostly more negative than the measured ones. This layer's mean shift is negative from the blank and positive from the stack with no layer, so the calculation doesn't show which way it moves a threshold.", "threshold_shift_of_all_cells_V": {"mean": -0.005, "standard_error": 0.066, "cells": 126, "mean_from_the_stack_with_no_layer": 0.207}, "r2SCAN": {"vacuum_step_hafnia_less_silica_eV": -1.643, "slab_gap_eV": 4.266, "highest_filled_state_shares": {"Si": 0.01, "O": 0.95, "Hf": 0.01, "Zr": 0.03}, "lowest_empty_state_shares": {"Si": 0.0, "O": 0.39, "Hf": 0.59, "Zr": 0.01}, "threshold_shift_V": 0.462, "largest_force_left_eV_per_angstrom": 0.057, "dopants": {"Zr": {"effective_coordination_number": 5.26, "oxygen_bond_angstrom": 2.06, "share_of_its_oxygens_on_Si": 0.42, "share_of_its_oxygens_on_Hf": 0.53}}, "Si_O_Si_bridges": 42, "oxygens_on_one_Si": 12, "O_O_bonds": 0}, "structure_from_the_learned_potentials": {"cell_angstrom": [10.5, 10.5, 28.0], "elements": "Si Si O O O Si O Si Si O O Si O O Si O O O O O O Si O O Si Si Si Si O O O Si O O O O Si O Si O O O O O Si O O O Si O O Si O Si O O Si O O O Si O Si O O O O O Si O Si O O O O Hf O Hf O Hf O O Hf O Hf Hf O O Hf O O O Hf O Hf O Hf O O O Hf O Hf O Hf Hf O Hf O O O O O O O O O O O O Hf O O O O Hf Hf O O Hf O O O Hf Hf Hf O Hf O O Hf O O O O O O Zr O Zr O Zr O O Zr O", "tags": "011011000100011110110110101111011001110111111100100100111010000011000100212111112222122221121212211111221112212111212121221212121222212221112211111111111111", "positions_angstrom": [[5.265, 9.789, 6.247], [7.696, 5.681, 9.411], [8.532, 9.597, 11.883], [4.364, 3.748, 6.652], [8.849, 5.133, 10.482], [2.882, 4.965, 11.02], [2.082, 4.79, 7.302], [4.171, 7.804, 8.26], [0.012, 1.104, 6.974], [2.901, 9.251, 11.906], [4.382, 6.175, 7.98], [0.307, 8.926, 5.982], [2.952, 1.602, 7.457], [0.703, 3.514, 13.373], [9.75, 8.729, 11.25], [5.674, 5.281, 12.643], [7.281, 7.077, 13.278], [5.263, 8.869, 7.624], [10.143, 2.884, 11.111], [0.53, 9.671, 10.958], [6.665, 4.502, 8.772], [3.743, 7.981, 11.34], [1.794, 2.921, 9.184], [0.81, 10.486, 6.085], [3.338, 0.197, 15.746], [8.231, 9.89, 6.219], [10.159, 7.428, 14.027], [6.297, 6.706, 12.072], [9.215, 6.193, 14.625], [1.544, 1.217, 12.2], [0.596, 0.721, 8.472], [5.095, 3.788, 12.333], [3.475, 4.028, 12.23], [3.448, 6.298, 5.611], [4.139, 8.991, 5.321], [9.675, 1.347, 13.276], [1.916, 10.41, 11.307], [5.85, 3.29, 10.994], [2.056, 1.378, 8.79], [3.054, 6.524, 11.449], [9.321, 8.12, 9.824], [3.324, 7.046, 16.885], [6.781, 6.542, 10.506], [5.396, 2.16, 15.865], [10.288, 4.339, 10.393], [5.415, 2.645, 13.372], [1.498, 8.148, 5.191], [10.365, 4.466, 8.778], [0.285, 2.247, 12.497], [6.758, 9.815, 5.56], [2.825, 8.132, 7.402], [5.412, 3.722, 9.509], [8.307, 6.558, 8.072], [2.994, 7.885, 5.794], [4.027, 8.212, 9.777], [2.68, 0.493, 9.976], [5.491, 1.459, 14.449], [8.932, 0.849, 6.611], [10.136, 7.629, 12.391], [9.318, 9.075, 5.293], [3.603, 5.219, 6.872], [0.397, 2.699, 6.863], [4.455, 2.186, 7.258], [5.073, 0.924, 6.421], [3.949, 4.504, 9.802], [1.262, 4.914, 10.864], [5.297, 2.321, 8.657], [10.45, 8.149, 7.4], [1.056, 3.74, 7.972], [5.152, 7.862, 12.107], [9.045, 8.014, 8.23], [8.076, 9.159, 7.652], [2.134, 5.722, 22.749], [2.215, 9.582, 15.574], [9.13, 5.722, 22.746], [9.156, 8.688, 17.53], [2.096, 7.187, 19.009], [3.79, 6.032, 18.747], [9.184, 1.843, 18.991], [7.363, 0.797, 18.684], [9.123, 2.912, 22.805], [2.129, 0.471, 22.755], [0.381, 1.763, 22.383], [0.385, 0.51, 20.8], [2.099, 3.345, 17.402], [9.136, 9.601, 21.286], [9.135, 0.473, 22.757], [0.38, 3.236, 20.997], [3.882, 7.012, 22.381], [2.242, 1.974, 19.004], [5.74, 4.679, 19.122], [5.631, 8.162, 22.808], [7.398, 6.034, 18.715], [5.627, 0.471, 22.742], [1.893, 8.605, 17.33], [7.39, 0.504, 20.799], [2.133, 4.349, 21.278], [9.137, 4.672, 19.114], [0.481, 4.761, 17.144], [5.575, 7.176, 18.565], [5.9, 3.49, 17.21], [5.636, 9.894, 19.109], [9.127, 4.347, 21.28], [7.368, 5.758, 20.799], [0.373, 6.07, 18.715], [3.892, 0.726, 18.672], [9.022, 9.852, 19.178], [5.625, 4.351, 21.282], [2.134, 2.914, 22.806], [9.096, 7.209, 18.971], [2.132, 8.164, 22.807], [0.289, 7.44, 17.138], [2.207, 9.86, 18.982], [5.456, 1.971, 18.636], [7.386, 8.482, 20.996], [0.237, 9.953, 17.291], [5.627, 5.72, 22.76], [5.626, 4.838, 15.375], [3.87, 0.502, 20.794], [3.004, 1.493, 16.697], [5.632, 9.593, 21.278], [5.624, 2.912, 22.806], [3.974, 4.555, 17.284], [3.883, 8.478, 20.989], [7.424, 9.893, 17.134], [3.877, 1.762, 22.375], [3.836, 5.701, 15.521], [3.879, 3.226, 20.981], [7.492, 4.848, 17.08], [7.381, 7.011, 22.383], [0.385, 8.482, 20.986], [0.386, 5.759, 20.794], [7.374, 3.232, 20.987], [0.434, 0.86, 18.714], [0.385, 7.015, 22.377], [2.133, 9.6, 21.28], [3.886, 5.755, 20.798], [5.827, 8.601, 17.168], [2.365, 4.354, 15.428], [5.468, 7.445, 15.489], [7.377, 1.765, 22.377], [9.137, 8.162, 22.809], [2.135, 4.634, 19.098], [7.521, 2.25, 17.253], [6.782, 0.516, 14.206], [9.515, 8.814, 14.697], [7.612, 7.371, 16.883], [7.123, 6.243, 15.149], [0.436, 2.233, 17.18], [0.329, 4.741, 14.886], [1.075, 6.725, 14.418], [9.203, 3.362, 17.408], [4.155, 0.503, 14.397], [4.261, 9.924, 16.947], [8.546, 10.341, 13.677], [9.29, 3.651, 15.446]]}, "structure_after_r2SCAN": {"cell_angstrom": [10.5, 10.5, 28.0], "elements": "Si Si O O O Si O Si Si O O Si O O Si O O O O O O Si O O Si Si Si Si O O O Si O O O O Si O Si O O O O O Si O O O Si O O Si O Si O O Si O O O Si O Si O O O O O Si O Si O O O O Hf O Hf O Hf O O Hf O Hf Hf O O Hf O O O Hf O Hf O Hf O O O Hf O Hf O Hf Hf O Hf O O O O O O O O O O O O Hf O O O O Hf Hf O O Hf O O O Hf Hf Hf O Hf O O Hf O O O O O O Zr O Zr O Zr O O Zr O", "tags": "011011000100011110110110101111011001110111111100100100111010000011000100212111112222122221121212211111221112212111212121221212121222212221112211111111111111", "positions_angstrom": [[5.265, 9.789, 6.247], [7.706, 5.668, 9.409], [8.706, 9.625, 11.944], [4.364, 3.748, 6.652], [8.87, 5.138, 10.481], [2.921, 4.976, 10.998], [2.082, 4.79, 7.302], [4.171, 7.804, 8.26], [0.012, 1.104, 6.974], [3.003, 9.263, 11.913], [4.382, 6.175, 7.98], [0.307, 8.926, 5.982], [2.952, 1.602, 7.457], [0.993, 3.568, 13.346], [9.865, 8.739, 11.228], [5.556, 5.331, 12.658], [7.43, 6.914, 13.24], [5.263, 8.869, 7.624], [10.238, 2.946, 11.171], [0.642, 9.676, 10.928], [6.665, 4.502, 8.772], [3.833, 7.977, 11.359], [1.791, 2.918, 9.187], [0.81, 10.486, 6.085], [3.711, 0.19, 15.761], [8.231, 9.89, 6.219], [10.452, 7.463, 13.951], [6.342, 6.674, 12.09], [9.546, 6.226, 14.592], [1.691, 1.24, 12.157], [0.596, 0.721, 8.472], [5.097, 3.806, 12.315], [3.48, 3.958, 12.155], [3.448, 6.298, 5.611], [4.139, 8.991, 5.321], [9.916, 1.417, 13.341], [2.027, 10.411, 11.285], [5.884, 3.32, 10.993], [2.056, 1.378, 8.79], [3.15, 6.515, 11.475], [9.346, 8.15, 9.822], [3.722, 7.045, 16.887], [6.785, 6.5, 10.516], [5.75, 2.204, 15.883], [10.327, 4.377, 10.396], [5.504, 2.742, 13.403], [1.498, 8.148, 5.191], [10.365, 4.466, 8.778], [0.484, 2.309, 12.502], [6.758, 9.815, 5.56], [2.825, 8.132, 7.402], [5.423, 3.721, 9.504], [8.307, 6.558, 8.072], [2.994, 7.885, 5.794], [4.062, 8.194, 9.783], [2.743, 0.484, 9.931], [5.747, 1.55, 14.44], [8.932, 0.849, 6.611], [10.305, 7.611, 12.323], [9.318, 9.075, 5.293], [3.603, 5.219, 6.872], [0.397, 2.699, 6.863], [4.455, 2.186, 7.258], [5.073, 0.924, 6.421], [3.968, 4.507, 9.767], [1.303, 4.987, 10.811], [5.297, 2.321, 8.657], [10.45, 8.149, 7.4], [1.056, 3.74, 7.972], [5.25, 7.886, 12.13], [9.045, 8.014, 8.23], [8.076, 9.159, 7.652], [2.578, 5.771, 22.748], [2.62, 9.55, 15.593], [9.573, 5.771, 22.744], [9.586, 8.724, 17.537], [2.524, 7.222, 19.029], [4.212, 6.056, 18.738], [9.622, 1.881, 18.97], [7.804, 0.839, 18.673], [9.567, 2.962, 22.804], [2.572, 0.52, 22.754], [0.824, 1.812, 22.382], [0.828, 0.559, 20.798], [2.531, 3.388, 17.387], [9.58, 9.65, 21.284], [9.578, 0.522, 22.756], [0.824, 3.285, 20.996], [4.326, 7.061, 22.38], [2.688, 2.031, 19.006], [6.18, 4.708, 19.12], [6.075, 8.211, 22.807], [7.827, 6.079, 18.718], [6.071, 0.52, 22.74], [2.316, 8.613, 17.359], [7.833, 0.554, 20.798], [2.576, 4.398, 21.276], [9.578, 4.711, 19.114], [0.92, 4.8, 17.132], [5.993, 7.203, 18.574], [6.333, 3.518, 17.215], [6.081, 9.918, 19.097], [9.571, 4.396, 21.278], [7.811, 5.807, 20.798], [0.796, 6.097, 18.714], [4.322, 0.763, 18.666], [9.441, 9.891, 19.178], [6.068, 4.4, 21.28], [2.578, 2.963, 22.805], [9.53, 7.249, 18.979], [2.576, 8.213, 22.806], [0.712, 7.461, 17.137], [2.653, 9.901, 18.996], [5.891, 1.997, 18.636], [7.83, 8.531, 20.995], [0.676, 9.979, 17.315], [6.071, 5.769, 22.758], [6.078, 4.843, 15.372], [4.313, 0.552, 20.793], [3.379, 1.482, 16.717], [6.076, 9.642, 21.277], [6.068, 2.961, 22.805], [4.407, 4.574, 17.271], [4.326, 8.527, 20.987], [7.861, 9.95, 17.111], [4.32, 1.811, 22.374], [4.298, 5.723, 15.508], [4.322, 3.275, 20.979], [7.917, 4.897, 17.091], [7.825, 7.06, 22.382], [0.828, 8.531, 20.985], [0.83, 5.808, 20.793], [7.818, 3.281, 20.985], [0.884, 0.908, 18.709], [0.828, 7.064, 22.376], [2.577, 9.649, 21.278], [4.33, 5.804, 20.796], [6.264, 8.644, 17.196], [2.778, 4.434, 15.388], [5.872, 7.456, 15.538], [7.821, 1.814, 22.376], [9.58, 8.211, 22.808], [2.567, 4.67, 19.091], [7.949, 2.29, 17.24], [7.049, 0.647, 14.138], [9.822, 8.835, 14.654], [8.03, 7.425, 16.911], [7.531, 6.26, 15.175], [0.872, 2.275, 17.18], [0.737, 4.815, 14.856], [1.384, 6.792, 14.307], [9.638, 3.406, 17.395], [4.457, 0.545, 14.393], [4.691, 9.952, 16.935], [8.806, 10.402, 13.713], [9.705, 3.729, 15.454]]}, "run_times": ["melt and quench of 2 cells with the learned potential PET-MAD, 64 runs (156 atoms): 1,876 to 5,556 s each on 4 vCPUs (AMD EPYC, Intel Xeon).", "r²SCAN relaxation, 128 runs (156 atoms): 100 to 693 s each on 16 vCPUs (AMD EPYC, Intel Xeon).", "HSE06 single point, 4 runs (156 atoms): 367 to 879 s each on 16 vCPUs (AMD EPYC, Intel Xeon)."]}